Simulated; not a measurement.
{"formula": "Pd2Al", "space_group": "Pnma", "property": "relaxed structure and ground state", "method": {"name": "r²SCAN0", "program": "dft", "in_general": "The crystal is relaxed with density functional theory in a plane-wave PAW code, using r²SCAN0, a hybrid of r²SCAN with a quarter of exact exchange, with spin. DFT starts from a learned potential's guess (PET-MAD or PET-OMat) where that lies near the starting structure, and from the starting structure too where the guess goes far. A few collinear magnetic orders are tried wherever a moment survives, and the relaxation keeps the starting symmetry unless such an order lowers it. All this is at 0 K, for perfectly ordered crystals, without zero-point energy, spin–orbit coupling, a Hubbard U or long-range dispersion forces. Here r²SCAN relaxes each crystal first and searches its magnetic orders. r²SCAN0 then relaxes it again on a coarser k-mesh, and its energy is corrected to the usual mesh by the change that r²SCAN shows between the two. In HSE06, where we tested it, that leaves an error of about 2 meV per atom in an insulator, and up to 20 in a metal. Where both functionals give a crystal no moments and a gap of over 0.15 eV, and r²SCAN shows that the coarser mesh displaces its structure, that is corrected in the same way."}, "notes": ["r²SCAN0 began from r²SCAN's result, and ran on a coarser k-mesh. Its energy is corrected to the usual mesh by the change that r²SCAN shows between the two, which in a metal leaves it uncertain by 5 to 20 meV per atom."], "values": {"volume_Å3_per_atom": 14.14, "density_g_per_cm3": 9.39, "formation_energy_eV_per_atom": -1.011, "band_gap_eV": 0.0, "magnetic_order": "none"}, "structure": {"cell": {"a": 5.437, "b": 4.015, "c": 7.773}, "sites": [["Pd", "4c", 0.0429, 0.25, 0.2082], ["Pd", "4c", 0.1639, 0.25, 0.5658], ["Al", "4c", 0.1997, 0.25, 0.8927]], "relaxed_in": "r²SCAN0", "starting_structure": "a calculated one from the Materials Project", "before_relaxation": {"space_group": "Pnma", "cell": {"a": 5.42, "b": 4.072, "c": 7.813}, "sites": [["Pd", "4c", 0.0426, 0.25, 0.2118], ["Pd", "4c", 0.1658, 0.25, 0.5661], ["Al", "4c", 0.1946, 0.25, 0.8949]]}}, "notes_on_the_results": {"notes": ["Relaxed Pd₂Al: space group Pnma, 12 atoms in the primitive cell, 14.14 Å³ per atom, 9.39 g/cm³", "Neighbours: Pd1 has 5 Al (2 at 2.53, 1 at 2.60 and 2 at 2.84 Å) and 8 Pd at 2.79 to 2.96 Å. Pd2 has 5 Al (4 at 2.53 to 2.55 and 1 at 2.93 Å) and 8 Pd at 2.79 to 2.96 Å. Al has 10 Pd at 2.53 to 2.93 Å. The shortest Al–Al distance is 3.40 Å.", "Formation energy: −1.011 eV per atom, from fcc Pd (space group Fm-3m, ferromagnetic in the lowest state that our search found in r²SCAN0, unlike the real metal) and fcc Al (space group Fm-3m).", "Magnetism: no moments. No lower state with moments came from a search in r²SCAN, or from a start with high spins in r²SCAN0.", "r²SCAN had relaxed the crystal to 14.34 Å³ per atom.", "Band gap (r²SCAN0): none, so it is a metal."]}, "run_times": {"this_calculation": ["r²SCAN single point, 6 runs (12 atoms): from 5 s (90 k-points) to 27 s (504 k-points) on 4 vCPUs, summing to 80 s.", "r²SCAN single point (12 atoms, 540 k-points): 14 s on 16 vCPUs (Intel Xeon).", "r²SCAN relaxation (12 atoms, 240 k-points, 5 steps): 28 s on 4 vCPUs (Intel Xeon 6975P-C).", "r²SCAN0 single point, 3 runs (12 atoms, 90 k-points): from 59 s to 5.8 min (spin-polarised) on 16 vCPUs (AMD EPYC), summing to 11 min.", "r²SCAN0 relaxation (12 atoms, 90 k-points, 8 steps): 5.5 min on 16 vCPUs (AMD EPYC).", "Together these used 4.7 vCPU-hours."]}}